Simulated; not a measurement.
{"formula": "Y4Ni3Pt", "space_group": "Pm", "property": "orbital make-up of the electronic states", "method": {"name": "r²SCAN, with Löwdin's projections of the states", "program": "our DFT code", "known_error": "In our tests on 61 crystals, our DFT code and VASP agreed within 0.05 eV on a centre and 1 point on a share nine times in ten, but another choice of orbitals often changes a share by 10 to 60% of itself, and typically moves a centre by 0.1 eV, or by 0.3 for an early metal's d and 0.7 for a metal's p."}, "notes": ["Our DFT code projects the states on free atoms' orbitals, made orthogonal by Löwdin's method, and our own script averages over energy, so counts and shares are approximate.", "A shell's centre is the mean energy of the middle 80% of its filled states, over all its element's atoms, and its marks are the means around their 10% and 90% points. Its count includes its share of the bonds, so a formally empty shell has one too.", "Energies are from the Fermi level, and states are counted down to −12 eV, or −17 for Y 4d. A shell may have gaps between its marks, so its centre is a mean and needn't be a level. Weight in a distant band can pull a mark far out, and the centre too.", "Densities of states are of both spins, and are converged to about 5%, except beside narrow peaks and in dips. Those at the Fermi level are averaged over about 0.1 eV, so beside a steep edge they take in its tail.", "The rest of the states lies in shells that aren't named, such as most elements' outer s, or in no orbital, as between the atoms. Most metals' empty p shells aren't projected on, so their neighbours' counts and shares take in part of that weight.", "The d shell of Y is wide enough to take in part of the neighbours' states, so its weight in the filled states and at the Fermi level can be too high.", "These states are calculated without spin–orbit coupling, which would split Pt 5d."], "values": {"filled_shells": {"Y 4d": {"electrons_per_atom": 2.1, "centre_eV": -2.15, "lower_mark_eV": -4.3, "upper_mark_eV": -0.3}, "Ni 3d": {"electrons_per_atom": 8.9, "centre_eV": -1.73, "lower_mark_eV": -2.6, "upper_mark_eV": -1.0}, "Pt 5d": {"electrons_per_atom": 9.0, "centre_eV": -3.83, "lower_mark_eV": -4.4, "upper_mark_eV": -2.2}}, "states_at_the_fermi_level_per_eV_per_atom": 0.7, "mean_states_per_eV_per_atom_in_ranges_from_the_fermi_level": {"−1.5 to 0 eV": 1.3, "−0.3 to 0 eV": 0.61, "0 to 0.3 eV": 0.73, "0 to 1.5 eV": 0.91}, "shares_at_the_fermi_level_percent": {"Y 4d": 58, "Ni 3d": 17, "Pt 5d": 2, "the rest": 23}, "states_at_the_fermi_level_per_eV_per_atom_of_its_element": {"Y 4d": 0.81, "Ni 3d": 0.32, "Pt 5d": 0.13}}, "structure": {"cell": {"a": 5.499, "b": 4.189, "c": 7.177, "beta": 89.97}, "sites": [["Y", "1a", 0, 0, 0], ["Y", "1a", 0.2354, 0, 0.5078], ["Y", "1b", 0.4976, 0.5, 0.1418], ["Y", "1b", 0.7301, 0.5, 0.6455], ["Ni", "1a", 0.4849, 0, 0.8588], ["Ni", "1a", 0.7277, 0, 0.3664], ["Ni", "1b", 0.25, 0.5, 0.7906], ["Pt", "1b", -0.002, 0.5, 0.2848]], "relaxed_in": "r²SCAN", "starting_structure": "a calculated one from the Open Quantum Materials Database"}, "ground_state": {"method": "r²SCAN", "program": "our DFT code", "energy_above_hull_meV_per_atom": 1, "magnetic_order": "none"}, "notes_on_the_results": {"notes": ["Within 1.5 eV of the Fermi level the density of states, per eV and atom and averaged over about 0.1 eV, is highest (3.31) at −1.45 eV. It stays above half of that from −1.98 to −1.02 eV, which reaches beyond those 1.5 eV. Within 1.5 eV of the Fermi level it is lowest (0.51) at −0.80 eV."]}, "run_times": {"this_property": ["Our DFT code, r²SCAN single point with density of states (8 atoms, 315 k-points, 1,728-point k-mesh for the density of states): 62 s on 16 vCPUs (AMD EPYC)."]}}